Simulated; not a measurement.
{"material": "Pt(001) on MoO₃(100) (molybdite structure)", "family": "metal films on oxides and halides", "design": {"metal": "Pt(001)", "substrate": "MoO3(100)"}, "interface": "Pt(001) on MoO₃(100) (molybdite structure)", "metal_structure": "fcc", "model": "A clean film on a clean face, at 0 K. It is strained to a common cell with at least six of its atoms to a layer, and never to a smaller one or a multiple of that, even where the two lattices match, so it usually meets the face at many different sites. The work of adhesion is the work to part them, or twice the metal's surface energy if that is less. The contact angle follows from it by the Young–Dupré equation.", "method": "r²SCAN+rVV10 with PAW at 450 eV, in the DFT code. The learned potential PET-MAD searched for the face's reconstruction and the film's placing, and DFT relaxed the lowest that it found, with the ceramic's lower half held and the film's outer layers rigid. There is no dipole correction. Each material's crystal and surface energy, and an insulator's band edges, were calculated once beforehand, and aren't among this design's timed runs.", "check_against_measurements": {"summary": "The work of adhesion was compared with published wetting, mostly read at second hand (Harding 1970, Ogino 1973, Li 1992, Gladkikh 2015, and others). Nearly all is of liquid drops, whose works were divided by 0.78, the median ratio of the liquids' measured tensions to the calculated surface energies. On 46 pairs, changes were 0.73 J/m² off, against 0.84 for predicting none, but changes of substrate alone were no better than predicting none, and Fe, Co and Ni on silica came out about 1 J/m² too low. So the least change is supported only for a change of metal. A single contact angle, fitted to all pairs, does better, at 0.60. Pairs that reacted in the laboratory were left out, though some are allowed here, such as Ti on MgO. The angle was not scored, and the height and the barrier are unchecked. Three pairs that were found later, on Y₂O₃ and BaTiO₃, were missed by 0.4 to 0.6 J/m², and leave those figures nearly as they are. Only 16 of the listed crystals were compared, so the rest are unchecked, as are films of Sb, Bi and compounds.", "properties": {"work of adhesion": {"bar": "missed, with an error in a change of 0.73 J/m² where at most 0.45 was allowed, and 73% of signs right where 80% were needed", "least_change_taken_as_resolved": "0.8 J/m²"}}, "failed": {"a work of adhesion's change between two substrates": "an error in a change of 0.68 J/m², against a bar of 0.45 and 0.60 for predicting no change"}}, "warnings": ["A barrier below about 1 eV may be no barrier at all, since r²SCAN's Fermi level stops near its own conduction edge, which lies up to 0.8 eV below HSE06's.", "There is no Hubbard U, and no spin unless the metal is a magnet, so electrons that pass to the oxide's cations are poorly described."], "work_of_adhesion_J_per_m2": 0.69, "work_to_part_J_per_m2": 0.69, "work_to_part_before_sides_relax_J_per_m2": 1.07, "work_to_part_by_PET_MAD_J_per_m2": 0.46, "given_back_as_sides_relax_J_per_m2": {"film": 0.09, "ceramic": 0.29}, "contact_angle_degrees": 137, "metal_surface_energy_J_per_m2": 2.5, "ceramic_surface_energy_mean_of_both_faces_J_per_m2": 0.21, "first_layer_above_highest_ceramic_atom_angstrom": 1.87, "first_layer_to_nearest_ceramic_atom": {"Pt–O": {"least_angstrom": 2.02, "mean_angstrom": 2.45, "film_atoms": 9, "film_atoms_near_the_least": 5, "near_means_within_angstrom": 0.35}, "Pt–Mo": {"least_angstrom": 3.69, "mean_angstrom": 3.95, "film_atoms": 9, "film_atoms_near_the_least": 6, "near_means_within_angstrom": 0.35}}, "in_the_top_angstrom_of_a_cell_of_the_bare_face": "1 O", "area_angstrom2": 71.8, "film_principal_strains": [0.0486, -0.0128], "angle_as_laid_between_film_shortest_in_plane_bond_and_face_shortest_repeat_degrees": 28.0, "k_mesh": [3, 3, 1], "electron_barrier_with_HSE06_edges_eV": 0.39, "ceramic_HSE06_gap_on_its_mesh_eV": 3.27, "barrier_range_over_the_middle_atoms_eV": 0.49, "barrier_definition": "The bulk's HSE06 conduction edge, lined up on the electrostatic potential at the slab's middle atoms, less the slab's r²SCAN+rVV10 Fermi level. The range is the span of those atoms' line-ups. That span is between single sites of a thin, relaxed slab, and isn't the mean's error. In 173 test designs the innermost atoms alone moved the mean by at most about 0.25 eV.", "bulk_HSE06_and_r2SCAN_edges_seconds_on_16_CPUs": 131, "crystals": ["MoO₃ is indexed in Pnma, with a = 13.792 Å, b = 3.677 Å, c = 3.905 Å, as DFT relaxed it."], "structure_relaxed_by_PET_MAD": {"cell_angstrom": [[-7.353, 3.905, 0.0], [-3.677, -7.81, 0.0], [0.0, 0.0, 32.033]], "elements": ["O", "O", "O", "O", "O", "Mo", "Mo", "Mo", "Mo", "Mo", "O", "O", "O", "O", "O", "O", "O", "O", "O", "O", "O", "O", "O", "O", "O", "O", "O", "O", "O", "O", "Mo", "Mo", "Mo", "Mo", "Mo", "O", "O", "O", "O", "O", "O", "O", "O", "O", "O", "Mo", "Mo", "Mo", "Mo", "Mo", "O", "O", "O", "O", "O", "O", "O", "O", "O", "O", "O", "O", "O", "O", "O", "O", "O", "O", "O", "O", "Mo", "Mo", "Mo", "Mo", "Mo", "O", "O", "O", "O", "O", "Pt", "Pt", "Pt", "Pt", "Pt", "Pt", "Pt", "Pt", "Pt", "Pt", "Pt", "Pt", "Pt", "Pt", "Pt", "Pt", "Pt", "Pt", "Pt", "Pt", "Pt", "Pt", "Pt", "Pt", "Pt", "Pt", "Pt", "Pt", "Pt", "Pt", "Pt", "Pt", "Pt", "Pt", "Pt", "Pt"], "positions_angstrom": [[-4.598, -1.819, 5.5], [-4.598, 2.086, 5.5], [-0.921, -1.819, 5.5], [-4.598, -5.724, 5.5], [-8.274, -1.819, 5.5], [-4.598, -1.655, 7.159], [-4.598, 2.25, 7.159], [-0.921, -1.655, 7.159], [-4.598, -5.56, 7.159], [-8.274, -1.655, 7.159], [-4.598, -3.825, 7.38], [-4.598, 0.08, 7.38], [-8.274, 0.08, 7.38], [-0.921, 0.08, 7.38], [-8.274, -3.825, 7.38], [-6.436, -1.954, 7.696], [-6.436, 1.951, 7.696], [-2.76, -1.954, 7.696], [-6.436, -5.859, 7.696], [-2.76, -5.859, 7.696], [-4.597, -1.952, 9.528], [-4.597, 1.953, 9.528], [-0.921, -1.952, 9.528], [-4.597, -5.857, 9.528], [-8.274, -1.952, 9.528], [-6.436, -0.08, 9.838], [-10.112, -3.985, 9.838], [-2.759, -0.08, 9.838], [-6.436, -3.985, 9.838], [-2.759, -3.985, 9.838], [-6.435, -2.256, 10.062], [-6.435, 1.65, 10.062], [-2.759, -2.256, 10.062], [-6.435, -6.161, 10.062], [-10.112, -2.256, 10.062], [-6.434, -2.087, 11.723], [-6.434, 1.818, 11.723], [-2.758, -2.087, 11.723], [-6.434, -5.992, 11.723], [-10.111, -2.087, 11.723], [-4.602, -0.14, 12.587], [-8.278, -4.057, 12.55], [-0.951, -0.14, 12.577], [-4.62, -4.036, 12.533], [-8.232, -0.115, 12.564], [-4.609, -0.297, 14.239], [-8.285, -4.217, 14.204], [-0.928, -0.296, 14.23], [-4.606, -4.207, 14.186], [-8.269, -0.3, 14.216], [-4.612, -2.041, 14.468], [-4.604, 1.853, 14.462], [-8.278, 1.87, 14.466], [-4.611, -5.948, 14.432], [-8.264, -2.043, 14.432], [-6.444, -3.934, 14.81], [-6.43, -0.007, 14.87], [-2.768, -3.924, 14.762], [-2.775, -0.019, 14.877], [-10.114, -3.923, 14.804], [-4.628, -0.026, 16.784], [-8.276, -3.956, 16.558], [-0.882, -0.021, 16.638], [-4.609, -3.947, 16.549], [-8.308, -0.018, 16.55], [-6.46, -1.918, 16.931], [-6.452, 1.998, 17.074], [-2.771, -1.896, 16.864], [-6.438, -5.837, 16.965], [-2.756, -5.782, 16.894], [-6.44, -3.651, 17.039], [-6.494, 0.257, 17.133], [-2.787, -3.625, 17.036], [-2.751, 0.242, 17.098], [-10.084, -3.605, 17.093], [-6.409, -3.888, 18.762], [-6.796, -0.036, 18.818], [-2.862, -3.756, 18.768], [-2.555, -0.032, 18.81], [-9.863, -3.688, 18.814], [-12.664, -4.308, 20.651], [-11.547, -1.782, 20.835], [-13.983, -6.861, 20.672], [-10.299, -5.714, 20.834], [-9.065, -3.04, 20.666], [-11.541, -8.312, 20.667], [-15.274, -3.144, 20.823], [-14.062, -0.632, 20.67], [-16.437, -5.69, 20.832], [-14.566, -5.105, 22.638], [-13.392, -2.428, 22.664], [-12.156, 0.153, 22.646], [-12.168, -6.351, 22.646], [-10.966, -3.774, 22.639], [-9.634, -1.12, 22.603], [-9.72, -7.672, 22.69], [-8.447, -5.036, 22.656], [-7.304, -2.49, 22.618], [-12.765, -4.416, 24.57], [-11.54, -1.813, 24.57], [-13.991, -7.02, 24.57], [-10.314, -5.718, 24.57], [-9.088, -3.115, 24.57], [-11.54, -8.322, 24.57], [-15.216, -3.115, 24.57], [-13.991, -0.511, 24.57], [-16.442, -5.718, 24.57], [-14.603, -5.067, 26.533], [-13.378, -2.464, 26.533], [-12.152, 0.14, 26.533], [-12.152, -6.369, 26.533], [-10.927, -3.766, 26.533], [-9.701, -1.162, 26.533], [-9.701, -7.671, 26.533], [-8.476, -5.067, 26.533], [-7.25, -2.464, 26.533]]}, "structure_relaxed_by_DFT": {"cell_angstrom": [[-7.353, 3.905, 0.0], [-3.677, -7.81, 0.0], [0.0, 0.0, 32.033]], "elements": ["O", "O", "O", "O", "O", "Mo", "Mo", "Mo", "Mo", "Mo", "O", "O", "O", "O", "O", "O", "O", "O", "O", "O", "O", "O", "O", "O", "O", "O", "O", "O", "O", "O", "Mo", "Mo", "Mo", "Mo", "Mo", "O", "O", "O", "O", "O", "O", "O", "O", "O", "O", "Mo", "Mo", "Mo", "Mo", "Mo", "O", "O", "O", "O", "O", "O", "O", "O", "O", "O", "O", "O", "O", "O", "O", "O", "O", "O", "O", "O", "Mo", "Mo", "Mo", "Mo", "Mo", "O", "O", "O", "O", "O", "Pt", "Pt", "Pt", "Pt", "Pt", "Pt", "Pt", "Pt", "Pt", "Pt", "Pt", "Pt", "Pt", "Pt", "Pt", "Pt", "Pt", "Pt", "Pt", "Pt", "Pt", "Pt", "Pt", "Pt", "Pt", "Pt", "Pt", "Pt", "Pt", "Pt", "Pt", "Pt", "Pt", "Pt", "Pt", "Pt"], "positions_angstrom": [[-4.598, -1.819, 5.5], [-4.598, 2.086, 5.5], [-0.921, -1.819, 5.5], [-4.598, -5.724, 5.5], [-8.274, -1.819, 5.5], [-4.598, -1.655, 7.159], [-4.598, 2.25, 7.159], [-0.921, -1.655, 7.159], [-4.598, -5.56, 7.159], [-8.274, -1.655, 7.159], [-4.598, -3.825, 7.38], [-4.598, 0.08, 7.38], [-8.274, 0.08, 7.38], [-0.921, 0.08, 7.38], [-8.274, -3.825, 7.38], [-6.436, -1.954, 7.696], [-6.436, 1.951, 7.696], [-2.76, -1.954, 7.696], [-6.436, -5.859, 7.696], [-2.76, -5.859, 7.696], [-4.597, -1.952, 9.528], [-4.597, 1.953, 9.528], [-0.921, -1.952, 9.528], [-4.597, -5.857, 9.528], [-8.274, -1.952, 9.528], [-6.436, -0.08, 9.838], [-10.112, -3.985, 9.838], [-2.759, -0.08, 9.838], [-6.436, -3.985, 9.838], [-2.759, -3.985, 9.838], [-6.435, -2.256, 10.062], [-6.435, 1.65, 10.062], [-2.759, -2.256, 10.062], [-6.435, -6.161, 10.062], [-10.112, -2.256, 10.062], [-6.434, -2.087, 11.723], [-6.434, 1.818, 11.723], [-2.758, -2.087, 11.723], [-6.434, -5.992, 11.723], [-10.111, -2.087, 11.723], [-4.602, -0.131, 12.569], [-8.286, -4.05, 12.532], [-0.956, -0.13, 12.563], [-4.622, -4.029, 12.512], [-8.235, -0.104, 12.542], [-4.612, -0.269, 14.227], [-8.294, -4.186, 14.193], [-0.938, -0.266, 14.223], [-4.612, -4.179, 14.172], [-8.276, -0.271, 14.201], [-4.619, -2.026, 14.431], [-4.614, 1.87, 14.432], [-8.286, 1.885, 14.434], [-4.62, -5.933, 14.402], [-8.273, -2.028, 14.397], [-6.452, -3.94, 14.785], [-6.436, -0.012, 14.848], [-2.775, -3.935, 14.738], [-2.786, -0.022, 14.86], [-10.126, -3.929, 14.789], [-4.641, -0.001, 16.748], [-8.282, -3.92, 16.519], [-0.893, 0.014, 16.607], [-4.615, -3.914, 16.507], [-8.318, 0.018, 16.497], [-6.467, -1.92, 16.921], [-6.463, 2.0, 17.074], [-2.777, -1.897, 16.873], [-6.444, -5.836, 16.965], [-2.76, -5.785, 16.918], [-6.446, -3.671, 17.024], [-6.508, 0.239, 17.114], [-2.793, -3.651, 17.028], [-2.758, 0.222, 17.098], [-10.089, -3.636, 17.089], [-6.425, -3.874, 18.749], [-6.86, -0.04, 18.792], [-2.871, -3.745, 18.759], [-2.591, -0.004, 18.82], [-9.864, -3.708, 18.809], [-12.654, -4.39, 20.61], [-11.563, -1.843, 20.801], [-13.963, -6.865, 20.646], [-10.289, -5.732, 20.782], [-9.06, -3.052, 20.629], [-11.517, -8.349, 20.614], [-15.278, -3.126, 20.76], [-14.026, -0.663, 20.624], [-16.383, -5.661, 20.784], [-14.556, -5.076, 22.605], [-13.393, -2.447, 22.614], [-12.146, 0.15, 22.579], [-12.153, -6.348, 22.598], [-10.929, -3.769, 22.6], [-9.64, -1.117, 22.549], [-9.714, -7.667, 22.634], [-8.448, -5.03, 22.61], [-7.272, -2.48, 22.559], [-12.757, -4.401, 24.471], [-11.532, -1.798, 24.471], [-13.983, -7.005, 24.471], [-10.306, -5.703, 24.471], [-9.081, -3.099, 24.471], [-11.532, -8.306, 24.471], [-15.208, -3.099, 24.471], [-13.983, -0.496, 24.471], [-16.434, -5.703, 24.471], [-14.596, -5.052, 26.434], [-13.37, -2.449, 26.434], [-12.145, 0.155, 26.434], [-12.145, -6.354, 26.434], [-10.919, -3.75, 26.434], [-9.694, -1.147, 26.434], [-9.694, -7.656, 26.434], [-8.468, -5.052, 26.434], [-7.242, -2.449, 26.434]]}, "notes_on_the_results": {"warnings": ["The ceramic itself would cleave for less than the work of adhesion, at 0.42 J/m²."]}, "run_times": ["search of a film's placings with PET-MAD (116 atoms): 135 s on 16 vCPUs (AMD EPYC).", "r²SCAN+rVV10 relaxation of a slab, 5 runs (36 to 116 atoms): 43 to 246 s each on 16 vCPUs (AMD EPYC, Intel Xeon).", "r²SCAN+rVV10 levels of a slab (116 atoms): 77 s on 16 vCPUs (AMD EPYC)."]}